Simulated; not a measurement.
{"formula": "VSi2", "space_group": "P6_422", "property": "shifts of the vibrations at Γ with pressure", "method": {"name": "harmonic modes at Γ, from force constants by displacements in r²SCAN, in cells with 2% less and more volume, with the shape and atoms relaxed, in the same magnetic order", "program": "The DFT code, with our own scripts for the modes and their slopes", "known_error": "In our only test on a metal, Sb, the slope was nearly twice the measured one, while in 14 insulators without moments, half of 62 measured slopes, all under 10 cm⁻¹ per GPa, were met within 0.4."}, "notes": ["A Grüneisen parameter is −d ln ν/d ln V, and a slope is that times the frequency over the bulk modulus, both at zero pressure and 0 K.", "In our tests, two codes' Grüneisen parameters differed by up to 0.15 for lines above 170 cm⁻¹, and mostly by up to 0.4 for those from 90 to 150, and none under 90 was compared. For a line near 90 cm⁻¹ that pressure softens fast, they were −5.9 and −4.4.", "The k-points can move a metal's low modes far: in our tests a denser mesh raised one by half in one metal, and made a large imaginary one real in another."], "caution": "Some of these results are doubtful; see the notes after them.", "structure": {"cell": {"a": 4.53, "c": 6.325}, "sites": [["V", "3c", 0.5, 0, 0], ["Si", "6i", 0.1626, 0.3252, 0]], "relaxed_in": "r²SCAN", "starting_structure": "a measured one from the Crystallography Open Database"}, "values": {"highest_mode_slope_cm-1_per_GPa": 3.3, "highest_mode_gruneisen_parameter": 1.43, "least_gruneisen_parameter_of_modes_from_50_cm-1": -0.2, "modes": [{"frequency_cm-1": 158, "symmetry": "B2", "allowed_in": "neither Raman nor infrared", "gruneisen_parameter": -0.2, "slope_cm-1_per_GPa": -0.2, "kinetic_energy_and_motion": "Si 58%, V 42%"}, {"frequency_cm-1": 237, "symmetry": "E1", "allowed_in": "Raman and infrared", "gruneisen_parameter": 1.12, "slope_cm-1_per_GPa": 1.4, "kinetic_energy_and_motion": "Si 68%, V 32%"}, {"frequency_cm-1": 257, "symmetry": "E2", "allowed_in": "Raman", "gruneisen_parameter": 1.46, "slope_cm-1_per_GPa": 2.0, "kinetic_energy_and_motion": "V 60%, Si 40%"}, {"frequency_cm-1": 268, "symmetry": "E1", "allowed_in": "Raman and infrared", "gruneisen_parameter": 1.35, "slope_cm-1_per_GPa": 1.9, "kinetic_energy_and_motion": "Si 75%, V 25%"}, {"frequency_cm-1": 285, "symmetry": "A2", "allowed_in": "infrared", "gruneisen_parameter": 1.81, "slope_cm-1_per_GPa": 2.8, "kinetic_energy_and_motion": "Si 81%, V 19%; stretches Si–Si and V–Si"}, {"frequency_cm-1": 295, "symmetry": "B1", "allowed_in": "neither Raman nor infrared", "gruneisen_parameter": 1.6, "slope_cm-1_per_GPa": 2.5, "kinetic_energy_and_motion": "Si 98%"}, {"frequency_cm-1": 298, "symmetry": "B2", "allowed_in": "neither Raman nor infrared", "gruneisen_parameter": 2.16, "slope_cm-1_per_GPa": 3.4, "kinetic_energy_and_motion": "V 58%, Si 42%; stretches V–Si"}, {"frequency_cm-1": 312, "symmetry": "E1", "allowed_in": "Raman and infrared", "gruneisen_parameter": 1.88, "slope_cm-1_per_GPa": 3.1, "kinetic_energy_and_motion": "V 59%, Si 41%; stretches V–Si"}, {"frequency_cm-1": 318, "symmetry": "B1", "allowed_in": "neither Raman nor infrared", "gruneisen_parameter": 1.56, "slope_cm-1_per_GPa": 2.6, "kinetic_energy_and_motion": "V 83%, Si 17%"}, {"frequency_cm-1": 340, "symmetry": "E2", "allowed_in": "Raman", "gruneisen_parameter": 1.88, "slope_cm-1_per_GPa": 3.4, "kinetic_energy_and_motion": "Si 79%, V 21%"}, {"frequency_cm-1": 380, "symmetry": "A1", "allowed_in": "Raman", "gruneisen_parameter": 1.5, "slope_cm-1_per_GPa": 3.0, "kinetic_energy_and_motion": "Si 100%; stretches Si–Si and V–Si"}, {"frequency_cm-1": 382, "symmetry": "E1", "allowed_in": "Raman and infrared", "gruneisen_parameter": 1.68, "slope_cm-1_per_GPa": 3.4, "kinetic_energy_and_motion": "Si 63%, V 37%; stretches V–Si"}, {"frequency_cm-1": 393, "symmetry": "E2", "allowed_in": "Raman", "gruneisen_parameter": 1.72, "slope_cm-1_per_GPa": 3.6, "kinetic_energy_and_motion": "Si 81%, V 19%; stretches V–Si and Si–Si"}, {"frequency_cm-1": 414, "symmetry": "A2", "allowed_in": "infrared", "gruneisen_parameter": 1.67, "slope_cm-1_per_GPa": 3.7, "kinetic_energy_and_motion": "Si 67%, V 33%; stretches V–Si"}, {"frequency_cm-1": 421, "symmetry": "B1", "allowed_in": "neither Raman nor infrared", "gruneisen_parameter": 1.66, "slope_cm-1_per_GPa": 3.7, "kinetic_energy_and_motion": "Si 85%; stretches Si–Si and V–Si"}, {"frequency_cm-1": 432, "symmetry": "E2", "allowed_in": "Raman", "gruneisen_parameter": 1.43, "slope_cm-1_per_GPa": 3.3, "kinetic_energy_and_motion": "Si 100%; stretches Si–Si"}], "bulk_modulus_GPa": 187, "percent_change_of_axes_for_1_percent_of_volume": {"a": 0.36, "c": 0.28}}, "measured": ["Measured: bulk modulus 167.2 GPa (single crystal, Hill average of measured single-crystal elastic constants)."], "ground_state": {"method": "r²SCAN", "program": "dft", "energy_above_hull_meV_per_atom": 0, "magnetic_order": "ferromagnetic", "kind_of_order_is_decided_in_this_method": false}, "notes_on_the_results": {"notes": ["If it's really a metal, free electrons largely hide the infrared lines.", "A separate calculation of its harmonic spectrum, by frozen waves, found no imaginary mode at its own wavevectors.", "The remaining notes are on the crystal's structure and ground state.", "The magnetic order is undecided, since the lowest states are too close to rank with confidence. DFT often gives a metal weak moments that the real one lacks, so this one's may not be real."]}, "run_times": {"this_property": ["r²SCAN relaxation in a fixed cell, 7 runs (9 atoms, 968 k-points, spin-polarised, 3 steps): 16 to 20 s each on 16 vCPUs (AMD EPYC), summing to 2.1 min.", "r²SCAN finite-difference Γ-point phonons with their ground state, 3 runs (9 atoms, 968 k-points, spin-polarised): 3.8 to 4.6 min each on 16 vCPUs (AMD EPYC), summing to 13 min.", "Together these used 3.9 vCPU-hours."]}}